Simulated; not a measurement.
{"formula": "SrCaCu2O4", "space_group": "I4/mmm", "property": "infrared spectrum", "method": {"name": "PBEsol+U (U = 7 eV on Cu), from the harmonic vibrations at Γ and the Born charges", "program": "dft", "known_error": "In our tests of r²SCAN on 200 measured infrared and Raman lines of 41 crystals, half of the frequencies were within 1.6% and nine in ten within 7%, soft ones worst, but no intensity was compared with a measurement; none of those tests was on a magnet or was in PBEsol+U."}, "notes": ["Only a few kinds of bond are examined in naming a mode's motion, so it may also stretch others.", "The lines are at their harmonic, transverse frequencies, and a negative one is imaginary. Stability away from Γ wasn't calculated. Intensities are areas, averaged over directions and for a mole of the formula as it's written. A relative one has the largest as 100, and is null where symmetry forbids the line. Brackets give the direction of the field that is absorbed. Only the main shares of the kinetic energy are given.", "The remaining notes are on the crystal's structure and ground state.", "r²SCAN can choose the wrong magnetic order, or give one to a crystal that really has none."], "caution": "The crystal's structure or ground state is in some doubt; see the notes after the results.", "values": {"infrared_active_lines": 9, "strongest_line_cm-1": null}, "structure": {"cell": {"a": 5.484, "c": 6.623}, "sites": [["Sr", "2a", 0, 0, 0], ["Ca", "2b", 0, 0, 0.5], ["Cu", "4d", 0, 0.5, 0.25], ["O", "8f", 0.25, 0.25, 0.25]], "relaxed_in": "r²SCAN", "starting_structure": "a calculated one from the Alexandria database"}, "ground_state": {"method": "r²SCAN", "program": "dft", "energy_above_hull_meV_per_atom": 26, "magnetic_order": "antiferromagnetic"}, "notes_on_the_results": {"notes": ["In r²SCAN the gap is under 0.3 eV, so the crystal was relaxed again in PBEsol+U, with a U of 7 eV on Cu. These results are for that crystal, and the structure that is given is the one from which it began. The new cell is 0.7% smaller, and its gap on the k-mesh is 0.26 eV. In PBEsol+U the gap is only 0.24 eV, under the 0.3 eV that we ask of an infrared spectrum. So the spectrum's numbers are only as calculated, and the instability is unsure too. None but the number of lines counts as a value.", "By symmetry, the optical modes are B1g + Eg, seen in Raman spectra alone; 4A2u + 5Eu, seen in infrared spectra alone; and A1u + 2B1u + B2u, seen in neither.", "The Born charges, as means over directions and each element's atoms, are 2.47 for Sr, 2.45 for Ca, 1.97 for Cu and −2.21 for O. A line's dipole needn't follow from the mean Born charges, since their principal values run from 0.30 to 2.80 for Cu and from −3.45 to −1.55 for O.", "An imaginary frequency means that in PBEsol+U the crystal would distort along that vibration. Moving the atoms along the vibration at 127i cm⁻¹ would lower the space group to I-42m.", "The remaining notes are on the crystal's structure and ground state.", "Without a U, the gap in r²SCAN of a compound with moments on an open d shell can be several times too narrow."]}, "run_times": {"this_property": ["PBEsol+U single point, 6 runs (8 atoms, spin-polarised): from 6 s (75 k-points, light settings) to 15 s (8×8×8 k-mesh) on 4 vCPUs (AMD EPYC), summing to 60 s.", "PBEsol+U search for the lowest filling of the orbitals, 2 runs (8 atoms, 3×3×3 k-mesh, spin-polarised, light settings): 5 to 7 s each on 4 vCPUs (AMD EPYC).", "PBEsol+U relaxation (8 atoms, 192 k-points, spin-polarised, 5 steps): 21 s on 4 vCPUs (AMD EPYC).", "PBEsol+U single point with band energies, 2 runs (8 atoms, 384 k-points, spin-polarised): 19 s (bands at 41 k-points) and 24 s (bands at 116 k-points) on 4 vCPUs (AMD EPYC).", "PBEsol+U DFPT Γ-point phonons, permittivity and Born charges with their ground state (8 atoms, 6×6×6 k-mesh, 9×9×9 k-mesh for the density and further k-points of its own for the field's response, spin-polarised): 64 s on 16 vCPUs (AMD EPYC).", "Together these used 26 vCPU-minutes."]}}